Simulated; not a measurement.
{"formula": "RaZnCm2S5", "space_group": "I4/mcm", "property": "relaxed structure and formation energy", "method": {"name": "r²SCAN", "program": "dft", "known_error": "On compounds of Pa to Cm in our tests, with or without rVV10, it missed over 50 measured formation enthalpies by 0.07 to 0.08 eV per atom and 147 volumes by 2.2% on average."}, "notes": ["DFT took every step of the relaxation. No distortion of lower symmetry was looked for, except any that an order of spins or orbitals brings, so the crystal may be unstable against one.", "The values with spin–orbit coupling rest on a further run, with no atom moved and the spins started along c. All the others leave it out. With Pa to Cm we haven't tested the coupling's effect on the formation energy against measurement, and it can differ much between functionals and between programs.", "The hull is built from a list of measured and predicted phases of these elements, in the same method. Most of those were relaxed by a learned potential and then loosely by DFT, which in a few left the potential's cell as it was.", "In our tests the cohesive energies of Th to Cm missed by up to 1 eV per atom.", "The density takes Cm's mass number as 247.", "A label such as S1 counts that element's sites, in the structure's order.", "Our list of phases has no other structure of this formula, so none was compared.", "Nearly all the compounds of Cm and Ra from which the hull is built are copies of like elements' compounds, so a missing competing phase is likelier than usual.", "Radium and curium have no stable isotopes, so this crystal is radioactive.", "The gap in r²SCAN is typically 20 to 30% too narrow, by our tests.", "r²SCAN can choose the wrong magnetic order, or give one to a crystal that really has none."], "values": {"formation_energy_eV_per_atom": -2.002, "energy_above_hull_meV_per_atom": 24, "cohesive_energy_eV_per_atom": 4.81, "band_gap_eV": 1.86, "gap_is_direct": true, "least_direct_gap_eV": 1.86, "density_g_per_cm3": 7.44, "volume_Å3_per_atom": 23.46, "magnetic_order": "antiferromagnetic", "kind_of_order_is_decided_in_this_method": true, "net_moment_μB_per_formula_unit": 0.0, "formation_energy_with_spin_orbit_eV_per_atom": -1.985, "band_gap_with_spin_orbit_eV": 1.78, "dimensions_of_bonding": 3, "is_polar": false, "nearest_neighbours_Å": {"Zn–S": 2.3, "Cm–S": 2.78, "Ra–S": 3.41}, "neighbours": {"Ra": "10 S (8 at 3.41 and 2 at 3.42 Å)", "Zn": "4 S at 2.30 Å [ZnS₄ tetrahedron, angles 91 to 120°]", "Cm": "8 S (2 at 2.78, 2 at 2.94 and 4 at 3.03 Å)", "S1": "4 Cm at 2.94 Å and 2 Ra at 3.42 Å", "S2": "1 Zn at 2.30 Å, 3 Cm (1 at 2.78 and 2 at 3.03 Å) and 2 Ra at 3.41 Å"}, "shortest_distances_of_other_pairs_Å": {"Cm–Cm": 3.62, "Zn–Cm": 3.87, "Ra–Zn": 3.93}, "lowest_mixture_of_other_formulas": [{"formula": "RaCm2S4", "space_group": "Pnma", "share_of_atoms": 0.778, "formation_energy_eV_per_atom": -2.324, "structure_is_by_analogy": true}, {"formula": "ZnS", "space_group": "F-43m", "share_of_atoms": 0.222, "formation_energy_eV_per_atom": -0.982, "structure_is_from": "the Materials Project"}], "energy_above_that_mixture_meV_per_atom": 24}, "structure": {"cell": {"a": 7.856, "c": 13.684}, "sites": [["Ra", "4a", 0, 0, 0.25], ["Zn", "4b", 0, 0.5, 0.25], ["Cm", "8h", 0.1627, 0.6627, 0], ["S", "4c", 0, 0, 0], ["S", "16l", 0.1472, 0.6472, 0.3684]], "relaxed_in": "r²SCAN", "before_relaxation": {"source": "a guess, made by putting other elements into another crystal's structure, with its cell estimated from like compounds, by learned potentials and a fit to DFT's volumes", "space_group": "I4/mcm", "cell": {"a": 7.928, "c": 13.599}, "sites": [["Ra", "4a", 0, 0, 0.25], ["Zn", "4b", 0, 0.5, 0.25], ["Cm", "8h", 0.1615, 0.6615, 0], ["S", "4c", 0, 0, 0], ["S", "16l", 0.1481, 0.6481, 0.3683]]}}, "notes_on_the_results": {"notes": ["Through its 10 S, Ra shares faces with 8 Cm, edges with 4 Ra and 4 Zn, and corners with 2 Ra and 8 Cm. Through its 4 S, Zn shares edges with 4 Ra and 4 Cm, and corners with 4 Cm. Through its 8 S, Cm shares faces with 4 Ra and 5 Cm, edges with 2 Zn, and corners with 4 Ra, 2 Zn and 2 Cm.", "The formation energy is relative to bcc Ra, hcp Zn, antiferromagnetic distorted double hcp Cm and orthorhombic S₈.", "The relaxed crystal is itself among the listed phases, one built by analogy with a form of BaPr₂ZnS₅.", "The band gap is direct, at the zone-boundary point k = (0, 0, 1). The valence bands are as high at Γ, to within 0.01 eV. Here k is in the reciprocal axes of the conventional cell."]}, "run_times": {"relaxation_and_ground_state": ["r²SCAN single point, 6 runs (18 atoms, spin-polarised): from 32 s (3×3×3 k-mesh) to 57 s (3×3×3 k-mesh, light settings) on 4 vCPUs (Intel Xeon), summing to 4.2 min.", "r²SCAN single point, 7 runs (spin-polarised): from 13 s (36 atoms, 16 k-points, light settings) to 58 s (18 atoms, 5×5×5 k-mesh) on 16 vCPUs, summing to 4.1 min.", "r²SCAN relaxation (18 atoms, 3×3×3 k-mesh, spin-polarised, 7 steps): 73 s on 16 vCPUs (Intel Xeon).", "r²SCAN single point with band energies, 3 runs (18 atoms, 5×5×5 k-mesh, spin-polarised): from 22 s (bands at 17 k-points) to 85 s (bands at 28 k-points) on 16 vCPUs, summing to 3.0 min.", "r²SCAN single point with band energies (18 atoms, 16 k-points, bands at 10 k-points, spin-polarised): 88 s on 4 vCPUs (Intel Xeon).", "r²SCAN+SOC single point with band energies (18 atoms, 16 k-points, bands at 10 k-points): 74 s on 16 vCPUs (AMD EPYC).", "Together these used 2.9 vCPU-hours."]}}